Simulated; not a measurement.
{"formula": "InAlSb2", "space_group": "P-4m2", "property": "barrier to an ion's migration", "of": {"ion": "Al", "charge": 3, "mechanism": "interstitial", "path": "the easiest"}, "method": {"name": "HSE06 in a supercell, on paths from nudged elastic bands in the learned potential PET-MAD", "program": "The DFT code, with UPET 0.3.1 and ASE 3.30 for the paths", "known_error": "In our tests on 21 barriers of charged defects in insulators, nearly all of them vacancies, HSE06 missed the measured one by 0.16 eV on average and was too low in 17, where r²SCAN missed by 0.13 eV; none of those had a charge of over 2, for which supercells err more."}, "notes": ["The barrier is the least energy, above the lowest form of one isolated interstitial, at which the hops that were found join into an endless path. The energy to make the interstitial, its binding to other defects, and zero-point motion are left out.", "The potential's own figures, the hops' lengths and the size corrections come from structures that the learned potential PET-MAD relaxed and DFT didn't. The potential was trained on r²SCAN, and has no notion of charge.", "Each energy has its own size correction, for the strain between the defect and its periodic copies, which the potential finds in a cell of 256 atoms.", "HSE06 samples the supercell's whole zone with one special k-point.", "The search follows a limited number of forms and hops, and can miss a lower path.", "Fixed settings of the search for hops, unless a run says otherwise: BFGS relaxes the defect's forms to 0.015 eV/Å or for 150 steps, whichever comes first. Each hop is first relaxed halfway along, in up to 5 of the roomiest ways past the atoms in between. Only hops that may bear on a barrier, and a few more, get a band, by one of those ways. Another way gets one only if its middle lies below that band's top, so a lower way can be missed. A band starts with 5 to 9 images between its ends, and has springs of 1 eV/Å² and the improved tangent. FIRE moves it to 0.3 eV/Å or for 25 steps, and then, with its top image climbing and looser limits for the others, to 0.04 eV/Å or for 80 steps. A band that passes a resting place is split there. A top image that hasn't settled is then moved on its own, by BFGS. A hop is given up if its ends relax to other places, if over 0.12 eV/Å is left on its top image, or if an atom jumps over 2.2 Å between images. In a larger cell BFGS relaxes each form and saddle to 0.01 eV/Å or for 110 steps, with a saddle kept from moving along its unstable mode, or along its band if none is found. It counts as lost there if its fastest atom's distance to one of its 4 nearest neighbours changes by over 0.3 Å. Any band still running 120 minutes into the search is stopped, and so is any relaxation at 180 minutes.", "Fixed settings of the denser bands in PET-MAD: up to 12 hops that still have no saddle, and may decide the easiest path or the barrier that was asked for, get such bands from two starts, and keep the lower. Those have 7 to 35 images between their ends, whatever number the run has set, and springs of 5 eV/Å². FIRE moves them whole for up to 250 steps, and only then do their top images climb, by BFGS. They are given up 220 minutes into the search, and in this potential the search's other two limits on time are 180 minutes longer than usual.", "Fixed settings of DFT's correction of a hop: it takes up to 10 quasi-Newton steps, which start from the potential's force constants and move no atom over 0.2 Å. They end once the next is predicted to change the energy by under 0.02 eV, or 0.06 after the last that is allowed, and that change is added. A saddle whose first forces reach 0.15 eV/Å (rms) is also tested by a step off it, if any step is left. HSE06 takes its own such steps after the semilocal functional's, from that one's geometry and force constants wherever it has settled the cell.", "The values leave out spin–orbit coupling.", "The remaining notes are on the crystal's structure and ground state.", "Without spin–orbit coupling, a narrow gap in r²SCAN+rVV10 of a compound of Sb, Te, Hg or Tl can be too wide as well as too narrow.", "With spin–orbit coupling a gap in r²SCAN+rVV10 is usually too narrow, so it needn't be nearer the real one than the gap without."], "values": {"barrier_eV": 0.77, "path_crosses_the_crystal": "in the ab plane", "hops_calculated_in_DFT": [{"between": "form A and form C", "length_Å": 2.75, "direction": "along ⟨201⟩", "saddle_above_the_lowest_form_eV": 0.77}, {"between": "form B and form C", "length_Å": 2.73, "direction": "along ⟨201⟩", "saddle_above_the_lowest_form_eV": 0.81}], "neighbours_of_the_moving_ion": {"at_the_limiting_saddle": "3 Sb at 2.72 to 2.76 Å, 2 Al at 2.84 Å and 1 In at 2.86 Å", "nearest_other_atom_there": "In at 3.59 Å", "nearest_Sb_there_had_they_not_moved": "2.67 to 2.75 Å"}, "size_correction_in_the_barrier_eV": 0.02, "by_the_learned_potential_alone": {"barrier_eV": 0.75, "energies_along_the_limiting_hop_without_size_correction_eV": [0.0, 0.18, 0.6, 0.73, 0.55, 0.28, 0.2], "limiting_hop_bows_by_Å": 0.0}}, "structure": {"cell": {"a": 4.476, "c": 6.34}, "sites": [["In", "1a", 0, 0, 0], ["Al", "1c", 0.5, 0.5, 0.5], ["Sb", "2g", 0, 0.5, 0.2669]], "relaxed_in": "r²SCAN+rVV10", "starting_structure": "a calculated one from the Materials Project"}, "ground_state": {"method": "r²SCAN+rVV10", "program": "dft", "energy_above_hull_meV_per_atom": 8, "magnetic_order": "none"}, "notes_on_the_results": {"notes": ["The supercell has 64 atoms and repeats every 12.7 Å, with the crystal's lattice held. The interstitial is made by adding Al³⁺, against a uniform background charge, so no polaron goes with it. A real interstitial may take a lower charge than that. The lattice is r²SCAN+rVV10's, and HSE06's own could give another barrier. Nothing is added to HSE06 for the dispersion forces that the ground state's method has. The potential has no notion of charge, so its own energies may be those of another charge.", "As the potential relaxes it, without DFT, the interstitial can rest in several forms. Form A is at (0.00, 0.00, 0.50), with 4 Sb at 2.74 Å, 4 Al at 3.23 Å and 2 In at 3.29 Å. Form B, which is 0.22 eV higher, is at (0.50, 0.50, 0.00), with 4 Sb at 2.81 Å, 2 Al at 3.22 Å and 4 In at 3.29 Å. Form C, which is 0.25 eV higher, is at (0.50, 0.00, 0.25), with 2 Al at 2.80 Å, 2 In at 2.93 Å and 6 Sb at 3.13 to 3.23 Å.", "For comparison, r²SCAN+rVV10 by the DFT code puts the limiting saddle 0.73 eV above the same form of the interstitial, with the same correction for the cell's size, where HSE06 has 0.77.", "On the interstitial and the saddle as r²SCAN+rVV10 had relaxed them, HSE06 found forces of 0.02 and 0.03 eV/Å (rms), for which the change from relaxing, under 0.02 eV, was only estimated.", "Of 4 candidate hops, the potential has a finished band for 2. Those with no finished band include one from form C to form C, in which 2 atoms move, by 2.75 and 2.74 Å, whose roughly relaxed middle lies at 1.32 eV.", "HSE06's barrier was sought only for the easiest path. In the semilocal functional, the easiest path takes 0.73 eV, and joining hops into one network in all three directions takes 0.76 eV, by a calculation that rests partly on structures which only the potential relaxed.", "In the supercell the potential has 0.73 eV for the saddle that limits its own easiest path, and on the same structures, with no atom moved, a second potential, PET-OMat, has 0.77 eV.", "The remaining notes are on the crystal's structure and ground state.", "The crystal lies 8 meV per atom above another structure of this formula, one from Alexandria in space group I-42d."]}, "run_times": {"this_property": ["HSE06 single point, 4 runs: from 9 s (4 atoms, 75 k-points) to 2.4 min (65 atoms, 1 k-point, charged cell) on 16 vCPUs (AMD EPYC), summing to 6.1 min.", "The learned potential PET-MAD, relaxations and nudged elastic bands for an interstitial's hops, then single points of the smaller cell in PET-OMat (65 atoms, at least 2 paths, minima and saddles relaxed again with 257 atoms): 74 s on 16 vCPUs (Intel Xeon).", "The learned potential PET-MAD, finite-difference Hessian to precondition DFT's steps, 3 runs (65 atoms): 43 to 61 s each on 4 vCPUs (AMD EPYC), summing to 2.7 min.", "r²SCAN+rVV10 single point, 10 runs (65 atoms, 1 k-point, charged cell): 12 to 19 s each on 16 vCPUs (AMD EPYC), summing to 2.4 min.", "Together these used 2.8 vCPU-hours."]}}